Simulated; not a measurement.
{"title": "A matched pair for the selective deposition of Ru: Ru(tmm)(CO)₃, with Hacac as the inhibitor, on Pt(111) and on SiO₂", "precursor": "Ru(tmm)(CO)₃ [tricarbonyl(trimethylenemethane)ruthenium]", "inhibitor": "Hacac [acetylacetone (enol)]", "co-reactant": "H₂ [hydrogen]", "series": ["Selective deposition: Ru(tmm)(CO)₃ [tricarbonyl(trimethylenemethane)ruthenium], after Hacac [acetylacetone (enol)], on two surfaces. The first is each member in turn, and the second is amorphous SiO₂ with 4.1 OH per nm²", "Selective deposition: Ru(tmm)(CO)₃ [tricarbonyl(trimethylenemethane)ruthenium], after each inhibitor, on two surfaces. The first is bare Pt(111), and the second is amorphous SiO₂ with 4.1 OH per nm²"], "method": "Plane-wave PAW DFT, on periodic slabs. Learned potentials quenched any glass and proposed the poses and paths, and r²SCAN+rVV10 refined the lowest, so it gives the structures, bond lengths and charges. The other functionals' energies are single points on those structures, with hybrids only where the slab has a gap. A lower pose or path may exist, and only a few sorts of first reaction were searched. On a layer those were up to three sorts at what is left of the surface, and one attack on the inhibitor.", "known_errors": "Such calculations failed our test of whether they predict a measured selectivity. A kinetic rule, which we fixed beforehand, turned their energies into a call of growth on one surface, on the other, or with no selectivity. It was right for 22 of 50 published cases (44%), where always saying “no selectivity” is right for 25. Of the 25 selective cases it got 6 and had 3 backwards, and it called 9 of the other 25 selective. Where all the functionals agreed it was right for 19 of 38. On 24 further cases it got 11, as does that same guess. This tests the slabs, the energies and that rule together, and says nothing of any one energy's accuracy. The simpler comparisons of rates that are given here weren't tested themselves, and neither they nor the methods' agreement should be read as a forecast of whether or where a film grows. Each surface is one small, ideal patch, which is taken to stay as it is. A rate is that of the most reactive site that was found, however scarce, so a face with few such sites can seem as reactive as one with many. Steps, grain boundaries, dirt, later reactions, the precursor's decomposition in the gas and the growth of nuclei are left out, so a ratio of first steps' rates isn't a film's selectivity. This method's transition states missed our check against measurements: r²SCAN+rVV10 put 18 of 19, mostly of small molecules on silicon and metals, lower against the gas than experiments do, and was off by 0.38 eV on average (76% of their mean size, or 3.7 decades in a rate at 250 °C), and rev-vdW-DF2 by 0.30 eV (59%). A second check judged r²SCAN+rVV10's mean errors by pass marks that we fixed beforehand. Its measurements are mostly of small molecules, and its desorptions mostly of weakly bound ones, near 200 K. The 55 free-energy barriers to desorption from metals were 22% off, mostly too high, which passes, but is no better than guessing one value for all (rev-vdW-DF2 was 30% off, mostly too low, and misses). Without Au and Ag r²SCAN+rVV10's error is 32%, which would miss. The 31 on bare oxides and graphite were 18% off, which passes (rev-vdW-DF2 was 29% off, and misses). The 20 prefactors of desorption were 1.5 decades off, mostly too high, which only just passes, but is no better than guessing one value for all. The 16 free-energy barriers to a first reaction on metals were 26% off, mostly too low, which misses (rev-vdW-DF2 was 26% off, mostly too low, and misses). The 14 free-energy barriers to a layer's decomposition on metals were 51% off, mostly too high, which misses, and is no better than guessing one value for all (rev-vdW-DF2 was 50% off, and misses). The worst was four times too high, in a perfect layer that left its fragments no free site, and 3 more layers gave no value. The 10 chances that a precursor reacts at a collision were 4.2 decades off, too high in 8, which misses, and is no better than guessing one value for all (rev-vdW-DF2 was 4.0 decades off, too high in 8, and misses). About half of those references are our estimates from the dose that saturates a face, whereas the calculation is for its best site. The 12 chances that H₂ or CH₄ reacts at a collision with a metal were 1.6 decades off, too high in 12, which passes (rev-vdW-DF2 was 1.0 decades off, too high in 10, and passes). The 43 full layers' densities were 27% off, which misses. On metals the outcome was right for 42 of 43 molecules that react on heating, and 18 of 27 that leave whole, which misses. Another 5 of its slowest cases hadn't ended. No rate was checked for a precursor of Mo, Ru or Hf, on a native oxide, or for any precursor on a layer. The SiO₂ slab isn't in its lowest form. The values here count from the slab as it was prepared, unless they say otherwise.", "definitions": "Energies are electronic ones, in eV, with no zero-point term. A binding energy, a top and a reaction energy count from the surface and the molecule apart, and are negative where they lie lower. A reaction's top is its highest saddle, or what stands in for one, and its products may lie higher still. Its barrier is that top above the whole molecule's bound state, as it's given. No barrier was searched between that state and the gas or a path's start, so the desorption barrier is taken as the binding's size. A reaction's values are those of the site where its path was followed, and its product may lie lower at another. A table of the fastest reaction's rates takes each method's own fastest at each temperature. But on a layer each reaction's way in from the gas was followed too, and gives the top where it's the harder step. A layer's loss counts from the intact layer, with any co-reactant apart. It's that of one of the better-held molecules, so a weaker one may go sooner, and the last ones later. A method that has no value for it is given r²SCAN+rVV10's in the fates. Those and the uptakes are a freshly dosed layer's, before any co-reactant. A star marks what is bound to the surface, and ·H a molecule or ligand that has taken up a hydrogen.", "rates": {"about": "Rates are by transition-state theory, from each named method's energies on r²SCAN+rVV10's structures, with a value for each temperature. The spread is the range of the methods' logarithms. rev-vdW-DF2 and optB88-vdW are close kin, so their agreement shows little. Gases are ideal, with their translation, rigid rotation, symmetry number and spin. Calculated vibrations are r²SCAN+rVV10's harmonic ones, of the whole molecule and of the surface's light atoms that it engages. A small imaginary one counts as real, and any under 50 cm⁻¹ is raised to that. Estimated vibrations come from a rule of ours, which turns a gas's rigid motions into soft vibrations and is fitted to calculated ones, so their prefactors are only typical ones. On 919 calculated states, most of them outside that fit, it misses the free energy's thermal part by 12% on average (about 13-fold in a rate at 280 °C), and by far more with bulky ligands, so it's shifted to match a like calculated state where there is one. For a bulky precursor that is bonded or reacting on an insulator's layer, that shift instead comes from fits of ours to how tightly its structure is held, made on about 4,000 calculated states. With each face left out in turn, they miss those states' thermal part by 5% on average (about threefold in a rate at 250 °C). They're less sure in the most crowded states, and at a top that is no saddle. On a conductor's layer the same fits are used, and are less sure, since they were made on insulators. They're corrected there by half of their mean miss on the clean face, for that precursor or else for others. Every site is taken to cover 0.2 nm², to match the calculated one, to ignore its neighbours and to trap each molecule that strikes it while it's empty. Desorption follows from that by detailed balance. “At once” marks a constant over kT/h, about 10¹³ s⁻¹, where this theory fails and no spread is given. A reaction's rate is how fast an unreacted site is converted for good, if that were its only reaction. A product can fall back until its by-product leaves, or until a further step uses it up, which is assumed to take a second. Only the time that a site spends unreacted is counted, so a rate can exceed that step's. A layer's group that leaves as a molecule counts as lost only once it's in the gas. An H atom that splits off an arriving molecule on a metal is assumed not to return. The rate includes the wait for a molecule, so it can't exceed the collisions, and methods that all reach that limit may still differ on the barrier. Tunnelling, other conformers and a weakly bound molecule's free gliding are left out, so the spread isn't the whole error. These are single steps on an ideal face, and not rates of growth.", "celsius": [150, 250, 350], "pressures_Pa": {"precursor": 10, "inhibitor": 100, "co-reactant": 100}}, "surfaces": {"Pt(111)": {"is": "bare Pt(111)", "work_function_eV": {"r²SCAN+rVV10": 5.82}}, "SiO₂": {"is": "amorphous SiO₂ with 4.1 OH per nm²", "note": "This is one patch of 1.5 nm² of one glass, whose sites differ from each other and from other patches'. It has strained small rings, and hollows about 5 Å deep.", "its_form_here": "These are the values of another form of the surface, 0.02 eV below the prepared one in r²SCAN+rVV10, to which it relaxed once a molecule was taken off.", "slab's_band_edges_from_the_vacuum_eV": {"r²SCAN+rVV10": {"highest_filled": -7.92, "lowest_empty": -1.73}, "HSE06-D3(BJ)": {"highest_filled": -8.86, "lowest_empty": -1.55}}}}, "precursor_on_the_clean_surfaces": {"Pt(111)": {"cell": "1.07 nm², 64 atoms before the gas, 3×3 k-points and 570 eV", "doubts": ["Some of these results are doubtful; see the notes after them."], "whole_molecule": {"held_by": "4 bonds between its C and the face's Pt and 4 bonds between its Ru and the face's Pt", "shortest_distances_Å": {"its C to the face's Pt": 2.03, "its Ru to the face's Pt": 2.57}, "its_most_stretched_bond": "Ru–C, by 75%", "bader_charge_of_the_bound_molecule_e": 0.16, "binding_energy_eV": {"r²SCAN+rVV10": -3.96, "rev-vdW-DF2": -3.3, "optB88-vdW": -3.35, "spread": "0.66 eV (17%)"}, "vibrations": "calculated", "desorption": {"log10_prefactor_per_second_at_250_C": 19.2, "log10_rate_constant_per_second": {"r²SCAN+rVV10": [-27.4, -18.4, -12.4], "rev-vdW-DF2": [-19.5, -12.0, -7.0], "optB88-vdW": [-20.0, -12.5, -7.4], "spread": [7.9, 6.4, 5.4]}}}, "fastest_reaction_by_r²SCAN+rVV10_at_250_C": {"equation": "Ru(tmm)(CO)₃ → C₇H₅O₃Ru* + H*, by C–H scission", "doubts": ["Some of these results are doubtful; see the notes after them."], "sort": "scission of one of its C–H bonds", "lengths_at_its_top_Å": {"C–H, parting": 1.53}, "bader_charge_of_the_gas's_atoms_at_its_end_e": 0.03, "barrier_eV": {"r²SCAN+rVV10": 0.94, "rev-vdW-DF2": 0.97, "optB88-vdW": 1.14, "spread": "0.20 eV (21%)"}, "top_eV": {"r²SCAN+rVV10": -3.03, "rev-vdW-DF2": -2.33, "optB88-vdW": -2.21, "spread": "0.82 eV (27%)"}, "reaction_energy_eV": {"r²SCAN+rVV10": -3.61, "rev-vdW-DF2": -2.88, "optB88-vdW": -2.78, "spread": "0.83 eV (23%)"}, "vibrations": "calculated and estimated", "log10_prefactor_per_second_at_250_C": 13.4, "notes_on_the_results": {"doubts": ["By r²SCAN+rVV10 at 250 °C its H could return within a second, so its rate holds only if that H is carried off."]}}, "log10_rate_of_the_fastest_reaction_per_site_per_second": {"r²SCAN+rVV10": [3.0, 4.1, 4.1], "rev-vdW-DF2": [2.6, 4.0, 4.1], "optB88-vdW": [0.6, 3.1, 4.0], "spread": [2.4, 1.0, 0.1]}, "other_reactions": [{"equation": "Ru(tmm)(CO)₃ → Ru(tmm)(CO)₂* + CO*", "doubts": ["Some of these results are doubtful; see the notes after them."], "r²SCAN+rVV10": {"reaction_energy_eV": -3.88}, "notes_on_the_results": {"doubts": ["At 250 °C its product mostly falls back.", "Its reaction energy is that of a lower form of the product, to which no way was calculated."]}}], "notes_on_the_results": {"doubts": ["The bound molecule has a bond far longer than in the gas (Ru–C, by 75%), so it's only loosely called whole. Its binding, and the barriers that count from it, are those of a molecule that has already opened or partly come apart.", "The program warned of the electronic state or energy of the bound molecule (unconfirmed nonmagnetic state)."]}}, "SiO₂": {"cell": "1.45 nm², 101 atoms before the gas, 1×1 k-points and 540 eV", "whole_molecule": {"held_by": "1 hydrogen bond between its O and the face's H", "shortest_distances_Å": {"its O to the face's H": 2.04}, "bader_charge_of_the_bound_molecule_e": 0.04, "binding_energy_eV": {"r²SCAN+rVV10": -0.86, "rev-vdW-DF2": -0.73, "optB88-vdW": -1.06, "HSE06-D3(BJ)": -0.93, "ωB97M-V": -0.89, "spread": "0.33 eV (38%)"}, "vibrations": "calculated", "desorption": {"log10_prefactor_per_second_at_250_C": 17.6, "log10_rate_constant_per_second": {"r²SCAN+rVV10": [8.8, 10.5, 11.6], "rev-vdW-DF2": [10.3, 11.7, 12.7], "optB88-vdW": [6.3, 8.5, 9.9], "HSE06-D3(BJ)": [7.9, 9.8, 11.0], "ωB97M-V": [8.4, 10.2, 11.4], "spread": [4.0, 3.2, 2.8]}}}, "fastest_reaction_by_r²SCAN+rVV10_at_250_C": {"equation": "O–H* + Ru(tmm)(CO)₃ → O–Ru(CO)₃(tmm·H)*", "doubts": ["Some of these results are doubtful; see the notes after them."], "sort": "addition of the face's O–H to its tmm ligand and its Ru", "lengths_at_its_top_Å": {"O–H, parting": 1.51, "H–C, forming": 1.3, "Ru–O, forming": 3.41}, "bader_charge_of_the_gas's_atoms_at_its_end_e": 0.73, "barrier_eV": {"r²SCAN+rVV10": 1.03, "rev-vdW-DF2": 0.96, "optB88-vdW": 0.96, "HSE06-D3(BJ)": 1.05, "ωB97M-V": 1.02, "spread": "0.09 eV (9%)"}, "top_eV": {"r²SCAN+rVV10": 0.17, "rev-vdW-DF2": 0.24, "optB88-vdW": -0.1, "HSE06-D3(BJ)": 0.12, "ωB97M-V": 0.13, "spread": "0.34 eV (200%)"}, "reaction_energy_eV": {"r²SCAN+rVV10": -1.23, "rev-vdW-DF2": -1.05, "optB88-vdW": -1.39, "HSE06-D3(BJ)": -1.19, "ωB97M-V": -1.33, "spread": "0.34 eV (28%)"}, "vibrations": "calculated", "log10_prefactor_per_second_at_250_C": 12.0, "notes_on_the_results": {"doubts": ["By r²SCAN+rVV10 at 250 °C its product mostly falls back, so its rate rests on the assumed further step, and would be higher if that is quicker.", "Its reaction energy is that of a lower form of the product, to which no way was calculated."]}}, "log10_rate_of_the_fastest_reaction_per_site_per_second": {"r²SCAN+rVV10": [-3.4, -3.8, -5.5], "rev-vdW-DF2": [-4.3, -5.5, -6.9], "optB88-vdW": [-0.3, -2.2, -4.2], "HSE06-D3(BJ)": [-2.8, -4.1, -5.8], "ωB97M-V": [-3.0, -3.0, -4.6], "spread": [4.0, 3.3, 2.7]}, "other_reactions": [{"equation": "Ru(tmm)(CO)₃ → Ru(tmm)(CO)₂* + CO", "doubts": ["Some of these results are doubtful; see the notes after them."], "r²SCAN+rVV10": {"reaction_energy_with_the_by_product_in_the_gas_eV": 0.93}, "notes_on_the_results": {"doubts": ["Its saddle is very loose, or another motion's."]}}]}}, "inhibitor_on_the_clean_surfaces": {"Pt(111)": {"cell": "1.07 nm², 64 atoms before the gas, 3×3 k-points and 570 eV", "doubts": ["Some of these results are doubtful; see the notes after them."], "whole_molecule": {"held_by": "2 bonds between its C and the face's Pt and 1 bond between its O and the face's Pt", "shortest_distances_Å": {"its C to the face's Pt": 2.1, "its O to the face's Pt": 2.18}, "its_most_stretched_bond": "C–C, by 9%", "bader_charge_of_the_bound_molecule_e": -0.05, "binding_energy_eV": {"r²SCAN+rVV10": -1.52, "rev-vdW-DF2": -1.1, "optB88-vdW": -1.13, "spread": "0.42 eV (28%)"}, "vibrations": "calculated", "desorption": {"log10_prefactor_per_second_at_250_C": 19.4, "log10_rate_constant_per_second": {"r²SCAN+rVV10": [1.7, 5.1, 7.4], "rev-vdW-DF2": [6.8, 9.2, 10.8], "optB88-vdW": [6.5, 9.0, 10.6], "spread": [5.1, 4.1, 3.4]}}}, "fastest_reaction_by_r²SCAN+rVV10_at_250_C": {"equation": "Hacac → acac* + H*, by O–H scission", "doubts": ["Some of these results are doubtful; see the notes after them."], "sort": "scission of its O–H bond", "lengths_at_its_top_Å": {"O–H, parting": 1.35}, "bader_charge_of_the_gas's_atoms_at_its_end_e": -0.04, "barrier_eV": {"r²SCAN+rVV10": 0.74, "rev-vdW-DF2": 0.67, "optB88-vdW": 0.62, "spread": "0.12 eV (16%)"}, "top_eV": {"r²SCAN+rVV10": -0.78, "rev-vdW-DF2": -0.43, "optB88-vdW": -0.5, "spread": "0.35 eV (45%)"}, "vibrations": "calculated", "log10_prefactor_per_second_at_250_C": 14.8, "notes_on_the_results": {"doubts": ["By r²SCAN+rVV10 at 250 °C its H could return within a second, so its rate holds only if that H is carried off."]}}, "log10_rate_of_the_fastest_reaction_per_site_per_second": {"r²SCAN+rVV10": [5.4, 5.4, 5.3], "rev-vdW-DF2": [5.4, 5.1, 4.6], "optB88-vdW": [5.4, 5.3, 5.0], "spread": [0.0, 0.3, 0.7]}, "other_reactions": [{"equation": "Hacac → C₅H₇O₂* + H*, by C–H scission, with further changes of bonds", "notes_on_the_results": {"doubts": ["Bonds other than its own changed too, and the energies include that."]}}], "notes_on_the_results": {"doubts": ["The program warned of the electronic state or energy of the bound molecule (unconfirmed nonmagnetic state)."]}}, "SiO₂": {"cell": "1.45 nm², 101 atoms before the gas, 1×1 k-points and 540 eV", "whole_molecule": {"held_by": "1 hydrogen bond between its O and the face's H", "shortest_distances_Å": {"its O to the face's H": 1.67}, "bader_charge_of_the_bound_molecule_e": 0.05, "binding_energy_eV": {"r²SCAN+rVV10": -1.15, "rev-vdW-DF2": -1.07, "optB88-vdW": -1.32, "HSE06-D3(BJ)": -1.18, "ωB97M-V": -1.15, "spread": "0.25 eV (22%)"}, "vibrations": "calculated", "desorption": {"log10_prefactor_per_second_at_250_C": 18.1, "log10_rate_constant_per_second": {"r²SCAN+rVV10": [5.5, 7.9, 9.5], "rev-vdW-DF2": [6.5, 8.7, 10.2], "optB88-vdW": [3.5, 6.3, 8.2], "HSE06-D3(BJ)": [5.1, 7.6, 9.3], "ωB97M-V": [5.5, 7.9, 9.6], "spread": [3.0, 2.4, 2.0]}}}, "fastest_reaction_by_r²SCAN+rVV10_at_250_C": {"equation": "OH* + Hacac → acac* + H₂O", "doubts": ["Some of these results are doubtful; see the notes after them."], "sort": "condensation of its O–H with the face's O–H group", "lengths_at_its_top_Å": {"O–H, parting": 1.37, "Si–O, parting": 1.82, "H–O, forming": 1.07, "Si–O, forming": 1.77}, "barrier_eV": {"r²SCAN+rVV10": 1.35, "rev-vdW-DF2": 1.36, "optB88-vdW": 1.5, "HSE06-D3(BJ)": 1.45, "ωB97M-V": 1.43, "spread": "0.15 eV (11%)"}, "top_eV": {"r²SCAN+rVV10": 0.2, "rev-vdW-DF2": 0.3, "optB88-vdW": 0.18, "HSE06-D3(BJ)": 0.27, "ωB97M-V": 0.28, "spread": "0.12 eV (60%)"}, "desorption_barrier_of_the_by_product_eV": {"r²SCAN+rVV10": 0.53, "rev-vdW-DF2": 0.36, "optB88-vdW": 0.45, "HSE06-D3(BJ)": 0.33, "ωB97M-V": 0.49, "spread": "0.20 eV (38%)"}, "vibrations": "calculated", "log10_prefactor_per_second_at_250_C": 11.8, "notes_on_the_results": {"doubts": ["A stretch of its way has no located saddle, and a higher one may lie there."]}}, "log10_rate_of_the_fastest_reaction_per_site_per_second": {"r²SCAN+rVV10": [-4.3, -3.6, -3.2], "rev-vdW-DF2": [-5.4, -4.6, -4.0], "optB88-vdW": [-4.3, -3.5, -3.0], "HSE06-D3(BJ)": [-4.3, -4.2, -3.7], "ωB97M-V": [-4.2, -4.0, -3.8], "spread": [1.2, 1.1, 1.0]}, "other_reactions": [{"equation": "Hacac → acac* + H*, by O–H scission, opening one of the face's Si–O bonds", "notes_on_the_results": {"doubts": ["At 250 °C its product mostly falls back."]}}]}}, "inhibitor_layers": {"Pt(111)": {"doubts": ["Some of these results are doubtful; see the notes after them."], "molecules_in_the_cell": 4, "molecules_per_nm2": 2.4, "height_Å": 4.2, "bonds_to_the_face": {"C–Pt": {"for_each_molecule": 2.0, "mean_Å": 2.14}}, "share_of_the_face_hidden_from_above": 0.88, "widest_opening_from_above_Å": 1.6, "widest_opening_with_one_missing_Å": 5.1, "energy_of_adding_the_first_eV": {"r²SCAN+rVV10": -1.41, "rev-vdW-DF2": -1.03, "optB88-vdW": -1.08, "spread": "0.38 eV (27%)"}, "loss_by_H₂": {"equation": "C₅H₇O₂* + H₂ → Hacac + H*", "doubts": ["Some of these results are doubtful; see the notes after them."], "top_eV": {"r²SCAN+rVV10": 0.26, "rev-vdW-DF2": 0.31, "optB88-vdW": 0.44, "spread": "0.18 eV (69%)"}, "reaction_energy_with_the_by_product_in_the_gas_eV": {"r²SCAN+rVV10": 0.66, "rev-vdW-DF2": 0.44, "optB88-vdW": 0.62, "spread": "0.22 eV (33%)"}, "vibrations": "calculated", "log10_rate_per_molecule_per_second": {"r²SCAN+rVV10": [0.3, 1.3, 1.8], "rev-vdW-DF2": [0.0, 0.9, 1.5], "optB88-vdW": [-1.5, -0.4, 0.4], "spread": [1.8, 1.7, 1.4]}, "notes_on_the_results": {"doubts": ["Its saddle is very loose, or another motion's.", "The layer is crowded, in that its weakest molecule gains 0.4 eV less than a lone one in r²SCAN+rVV10. Any one molecule's loss can relieve that, so a fast loss may only thin the layer."]}}, "notes_on_the_results": {"doubts": ["A lone molecule's first product reacted further as DFT relaxed it, and the layer is of what it became. In a crowded layer that might not happen."]}}, "SiO₂": {"doubts": ["Some of these results are doubtful; see the notes after them."], "molecules_in_the_cell": 1, "molecules_per_nm2": 0.7, "height_Å": 4.3, "bonds_to_the_face": {"O–Si": {"for_each_molecule": 2.0, "mean_Å": 1.82}}, "hydrogen_bonds": {"the face's O–H to its O": {"for_each_molecule": 1.0, "mean_Å": 1.97}}, "share_of_the_face_hidden_from_above": 0.24, "widest_opening_from_above_Å": 8.0, "face's_protons_left_in_the_cell": {"O–H": 7}, "energy_of_adding_the_first_eV": {"r²SCAN+rVV10": -1.19, "rev-vdW-DF2": -1.0, "optB88-vdW": -1.19, "HSE06-D3(BJ)": -1.16, "ωB97M-V": -1.25, "spread": "0.25 eV (21%)"}, "notes_on_the_results": {"doubts": ["By r²SCAN+rVV10 this form wouldn't be taken up in 100 s at 100 Pa and then stay for a second, between 100 and 300 °C, so the layer may not form.", "The layer that we call full hides 24% of the face, not counting the face's own groups, and has an opening 8.0 Å wide. One more molecule can be added, and only our criterion on its energy stops the layer there."]}}}, "precursor_on_a_full_layer": {"Pt(111)": {"cell": "1.67 nm², with 156 atoms in the slab and its layer, 2×2 k-points and a cutoff of 570 eV", "whole_molecule": {"held_by": "no bond or hydrogen bond, going by distances", "shortest_distances_Å": {"its H to an inhibitor's O": 2.39}, "height_of_its_Ru_above_the_undisturbed_layer's_highest_heavy_atom_Å": 2.7, "bader_charge_of_the_bound_molecule_e": -0.01, "binding_energy_eV": {"r²SCAN+rVV10": -0.68, "rev-vdW-DF2": -0.57, "optB88-vdW": -0.8, "spread": "0.23 eV (34%)"}, "vibrations": "estimated", "desorption": {"log10_prefactor_per_second_at_250_C": 17.6, "log10_rate_constant_per_second": {"r²SCAN+rVV10": [10.7, 12.1, 12.9], "rev-vdW-DF2": [12.1, "at once", "at once"], "optB88-vdW": [9.4, 11.0, 12.0], "spread": [2.7, null, null]}}}, "fastest_reaction_by_r²SCAN+rVV10_at_250_C": {"equation": "[C₅H₇O₂]* + Ru(tmm)(CO)₃ → [C₅H₇O₂]Ru(tmm)(CO)₂* + CO, where the inhibitor's group is in square brackets", "doubts": ["Some of these results are doubtful; see the notes after them."], "sort": "an attack at a lone pair of the inhibitor's O", "lengths_at_its_top_Å": {"Ru–C, parting": 2.79, "Ru–O, forming": 2.68}, "barrier_eV": {"r²SCAN+rVV10": 1.85, "rev-vdW-DF2": 1.84, "optB88-vdW": 1.78, "spread": "0.07 eV (4%)"}, "top_eV": {"r²SCAN+rVV10": 1.17, "rev-vdW-DF2": 1.27, "optB88-vdW": 0.98, "spread": "0.29 eV (25%)"}, "reaction_energy_with_the_by_product_in_the_gas_eV": {"r²SCAN+rVV10": 0.97, "rev-vdW-DF2": 1.06, "optB88-vdW": 0.81, "spread": "0.25 eV (26%)"}, "desorption_barrier_of_the_by_product_eV": {"r²SCAN+rVV10": 0.18, "rev-vdW-DF2": 0.17, "optB88-vdW": 0.24, "spread": "0.07 eV (39%)"}, "vibrations": "estimated", "log10_prefactor_per_second_at_250_C": 12.7, "notes_on_the_results": {"doubts": ["Its saddle wasn't followed down to the reactants and the products."]}}, "log10_rate_of_the_fastest_reaction_per_site_per_second": {"r²SCAN+rVV10": [-15.3, -12.6, -10.7], "rev-vdW-DF2": [-16.6, -13.6, -11.6], "optB88-vdW": [-13.1, -10.8, -9.2], "spread": [3.5, 2.8, 2.4]}, "other_reactions": [{"equation": "Ru(tmm)(CO)₃ → C₇H₅O₃Ru* + H*, by C–H scission", "r²SCAN+rVV10": {"top_eV": 2.05, "reaction_energy_eV": 1.14}}]}, "SiO₂": "It wasn't calculated, since this layer isn't shown to stay at any of these temperatures, by any of the methods."}, "precursor_on_a_layer_with_one_molecule_missing": {"Pt(111)": {"cell": "1.67 nm², with 142 atoms in the slab and its layer, 2×2 k-points and a cutoff of 570 eV", "not_searched": ["No further reaction was searched, since in the learned potential the precursor reacts freely with the face itself."], "whole_molecule": {"held_by": "bonding of its C to the face's Pt, bonding of its Ru to the face's Pt and hydrogen bonding of its O to an inhibitor's H", "shortest_distances_Å": {"its C to the face's Pt": 1.97}, "height_of_its_Ru_above_the_undisturbed_layer's_highest_heavy_atom_Å": -1.4, "bader_charge_of_the_bound_molecule_e": -0.29, "binding_energy_eV": {"r²SCAN+rVV10": -2.78, "rev-vdW-DF2": -2.05, "optB88-vdW": -2.08, "spread": "0.73 eV (26%)"}, "vibrations": "estimated", "desorption": {"log10_prefactor_per_second_at_250_C": 20.2, "log10_rate_constant_per_second": {"r²SCAN+rVV10": [-11.7, -5.6, -1.5], "rev-vdW-DF2": [-3.1, 1.4, 4.4], "optB88-vdW": [-3.5, 1.1, 4.1], "spread": [8.6, 7.0, 5.9]}}}, "fastest_reaction_by_r²SCAN+rVV10_at_250_C": {"equation": "Ru(tmm)(CO)₃ → Ru(tmm)(CO)₂* + CO*", "doubts": ["Some of these results are doubtful; see the notes after them."], "sort": "scission of its Ru–CO bond", "lengths_at_its_top_Å": {"Ru–C, parting": 2.68}, "barrier_eV": {"r²SCAN+rVV10": 0.18, "rev-vdW-DF2": 0.22, "optB88-vdW": 0.23, "spread": "0.05 eV (28%)"}, "top_eV": {"r²SCAN+rVV10": -2.59, "rev-vdW-DF2": -1.83, "optB88-vdW": -1.85, "spread": "0.76 eV (29%)"}, "reaction_energy_eV": {"r²SCAN+rVV10": -2.61, "rev-vdW-DF2": -1.81, "optB88-vdW": -1.82, "spread": "0.80 eV (31%)"}, "vibrations": "estimated", "log10_prefactor_per_second_at_250_C": 13.0, "notes_on_the_results": {"doubts": ["By r²SCAN+rVV10 at 250 °C its product mostly falls back, so its rate rests on the assumed further step, and would be higher if that is quicker, as when its parts move apart on the metal or one of them desorbs."]}}, "log10_rate_of_the_fastest_reaction_per_site_per_second": {"r²SCAN+rVV10": [-1.5, -1.1, -0.9], "rev-vdW-DF2": [-2.3, -1.8, -1.9], "optB88-vdW": [-2.7, -2.1, -2.0], "spread": [1.2, 1.0, 1.1]}}, "SiO₂": "It wasn't calculated, since this layer isn't shown to stay at any of these temperatures, by any of the methods."}, "comparison": {"about": "These are calculated steps on ideal slabs, and no forecast of whether or where a film grows, even where the methods agree. A rule that we built on such steps called 22 of 50 published cases of selective deposition rightly (44%), where always saying “no selectivity” gets 25. What follows comes from the same states as the rates above. The precursor's uptake is how often an empty site gains it for at least a second. Where the bound molecule stays that long, every collision is assumed to count, less any that a calculated saddle before that state turns back. Otherwise it's the collisions times the chance of its likeliest reaction that leaves its central atom there. It has a range where a product can fall back or carry that atom off, or where the whole molecule, if it ignored its neighbours, would fill most sites but leaves within a second, as the further step that uses that state up takes a second or no time. Where r²SCAN+rVV10 has a by-product leave within that second, its calculated exit is the further step, and gives no range. By our own criterion the inhibitor stays where a lone molecule takes the layer's form within 100 s at 100 Pa, and then can't return to the gas within a second. A form that loses an H to a metal, or an acidic one to a bare metallic nitride's N or a metal's adsorbed O (whose hop to the metal is assumed), stays instead unless it's over 0.2 eV uphill in free energy, with that H adsorbed or gone as H₂ at 0.1 Pa, and always where we lack the H's energy. The layer is then taken to be complete, unless heat removes one of its molecules, or takes one over the top of a scission on a metal (other than a β hydrogen's), within a second, which may only thin it, and the precursor then has no rate. Nor has it where a form that wouldn't last crosses such a top, or loses one of two fragments other than H, sooner than it returns to the gas. Otherwise, where no form stays the surface is taken to be clean, though a few molecules may still break there, and where only another form does, whose layer wasn't calculated, the precursor has no rate. A layer is full by our own cut-off on what a further molecule gains, and a missing molecule's site is as it was before the inhibitor came. Further bonds, cross-links and reactions of a molecule's leftover ligands are left out, and only a few sorts of loss were searched. A form that has given off a by-product is assumed not to return, though on a hydroxylated oxide it might, by taking a neighbouring OH's proton.", "the_inhibitor's_fate": {"Pt(111)": {"note": "These leave out its decomposition, which has no calculated rate.", "r²SCAN+rVV10": ["stays unless it decomposes", "stays unless it decomposes", "stays unless it decomposes"], "rev-vdW-DF2": ["stays unless it decomposes", "stays unless it decomposes", "stays unless it decomposes"], "optB88-vdW": ["stays unless it decomposes", "stays unless it decomposes", "stays unless it decomposes"]}, "SiO₂": {"r²SCAN+rVV10": ["reacts too slowly to stay", "doesn't stay", "doesn't stay"], "rev-vdW-DF2": ["reacts too slowly to stay", "doesn't stay", "doesn't stay"], "optB88-vdW": ["reacts too slowly to stay", "doesn't stay", "doesn't stay"], "HSE06-D3(BJ)": ["reacts too slowly to stay", "doesn't stay", "doesn't stay"], "ωB97M-V": ["reacts too slowly to stay", "reacts too slowly to stay", "doesn't stay"]}}, "log10_of_the_precursor's_uptake_on_Pt(111)_over_that_on_SiO₂": {"without the inhibitor": {"r²SCAN+rVV10": [7.6, 8.0, "7.0 to 9.6"], "rev-vdW-DF2": [8.5, "7.9 to 9.6", "7.5 to 11.0"], "optB88-vdW": [4.5, "4.7 to 6.4", "4.8 to 8.3"], "spread": [4.0, 3.3, 2.7]}}, "at_250_C": {"the inhibitor": "By r²SCAN+rVV10, on Pt(111) the inhibitor stays unless it decomposes, and on SiO₂ it doesn't stay. On Pt(111) H₂ removes a better-held molecule of the layer in very roughly 10^-1 s (C₅H₇O₂* + H₂ → Hacac + H*, +0.7 eV), which may only thin it, as it's crowded. What that leaves can differ from the calculated gap. On Pt(111) the layer is of what a lone molecule went on to become (Hacac → C₅H₇O₂* + ½ H₂) after scission of one of its C–H bonds, which might not happen in a crowd. On Pt(111) no rate is given for the layer's loss by heat. On SiO₂ the inhibitor would react in about 10^3.6 s, so a longer dose or a slightly lower barrier would leave some of it.", "without the inhibitor": "By r²SCAN+rVV10, on Pt(111) the precursor binds by 4.0 eV and stays, and is assumed to be taken up at every collision, which is an upper limit, as any barrier on its way in is left out. On Pt(111) its bound state already has a bond far longer than in the gas, and so is partly reacted. On SiO₂ the precursor is taken up by reacting (O–H* + Ru(tmm)(CO)₃ → O–Ru(CO)₃(tmm·H)*), at about 10^-4 s⁻¹. Its calculated uptake is at least tenfold faster on Pt(111) by all 3 methods."}}, "run_times": {"about": "Measured hours of all the calculations that this pair draws on, most of which other records share. A card is a GPU.", "programs": ["dft", "dft", "PET-MAD-S 1.6.0", "dft-python", "simple-dftd3 1.7"], "r²SCAN+rVV10": {"core_hours": 1971.96}, "rev-vdW-DF2": {"core_hours": 301.91}, "optB88-vdW": {"core_hours": 327.86}, "HSE06-D3(BJ)": {"core_hours": 1.41, "card_hours": 0.1}, "ωB97M-V": {"core_hours": 5.08, "card_hours": 0.23}, "searches, and other runs": {"core_hours": 588.85, "card_hours": 0.29}}}